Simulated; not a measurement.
{"formula": "Ag2PdAlF6", "space_group": "P-1", "property": "band gap", "method": {"name": "HSE06, without phonons or spin–orbit coupling", "program": "dft", "known_error": "In our one test on a magnet of a 4d or 5d metal HSE06's gap was about 2 eV wider than the measured one, and in 44 magnetic insulators of 3d metals it missed by 0.7 eV on average."}, "notes": ["Whether the gap is direct is judged in the zone of the magnetic cell, which is twice as large as the crystal's primitive cell and folds its bands.", "Excitations within a partly filled d shell can absorb light far below this gap.", "The remaining notes are on the crystal's structure and ground state.", "r²SCAN can choose the wrong magnetic order, or give one to a crystal that really has none."], "values": {"band_gap_eV": 2.51, "gap_type": "indirect", "least_direct_gap_eV": 2.67, "sizes_of_the_largest_moments_within_atomic_spheres_μB": {"Pd": 0.81}}, "structure": {"cell": {"a": 5.101, "b": 5.279, "c": 5.475, "alpha": 65.44, "beta": 73.57, "gamma": 88.71}, "sites": [["Ag", "2i", 0.1974, 0.8092, 0.4822], ["Pd", "1a", 0, 0, 0], ["Al", "1e", 0.5, 0.5, 0], ["F", "2i", 0.2471, 0.38, 0.8864], ["F", "2i", 0.2519, 0.4306, 0.3302], ["F", "2i", 0.4041, 0.8567, 0.8419]], "relaxed_in": "r²SCAN", "starting_structure": "a calculated one from the Alexandria database"}, "ground_state": {"method": "r²SCAN", "program": "dft", "energy_above_hull_meV_per_atom": 60, "band_gap_eV": 1.37, "magnetic_order": "antiferromagnetic"}, "run_times": {"this_property": ["HSE06 single point with band energies (20 atoms, 32 k-points, bands at 4 k-points, spin-polarised): 65 s on 16 vCPUs (AMD EPYC)."]}}